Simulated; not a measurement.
{"material": "amorphous Ti₆₅P₁₈Al₁₇", "family": "amorphous metals", "design": {"base": "Ti", "second": "Al", "second_percent": 17, "third": "P", "third_percent": 18, "fourth": null, "fourth_percent": 0}, "nominal_atomic_percent": {"Al": 17.0, "P": 18.0, "Ti": 65.0}, "method": "One cell of this glass, which learned potentials quenched from the melt and DFT then relaxed. One cell's values scatter about the glass's. So fast a quench leaves more disorder than a real glass has, and the composition may really crystallise or unmix. VASP then calculated the cells in r²SCAN at one k-point, without spin. A cell counts as relaxed if no force is over 0.15 eV/Å. For the moduli, our DFT code relaxed the atoms of this cell further, to a tolerance of 0.01 eV/Å, in r²SCAN at one k-point, at VASP's volume and with spin treated as in VASP. No atom moved by more than 0.03 Å. Our DFT code then relaxed the atoms again under each of six strains, at ±1%. A cell gives no moduli if an atom then moves by over 0.15 Å. One k-point is coarse for a metal, so a finer mesh could move the moduli either way. The moduli are Voigt's averages, an upper bound. Neighbours are counted within the mean of their solid-angle shells (but within 0.4 Å of the sum of their covalent radii for a pair of B or P with B, Si, P or Ge), and their means are over the atoms. The mean bond length averages each kind of bond's median. The formation energy is from the elements' crystals and molecules, whose runs had their own cutoff and k-meshes, with no correction.", "check_against_measurements": {"summary": "Against measurements on amorphous metals, this method's mean error, and its root-mean-square error in a change, were: density 3% high and 9% (31 cases); Young's modulus 9% low and 17% (58 cases, and 2 with no value). Over amorphous materials of all sorts, they were 1% high and 2% for 50 bond lengths, and 1% high and 13% for 53 coordination numbers. No formation energy or thermal conductivity was compared. Magnetisations were compared almost only for alloys rich in Fe, Co and Ni. The spins start parallel, so a dilute alloy can keep a moment here and really be no ferromagnet, as Co₄₅Y₅₅ did, with 0.12 T. Moduli for which DFT relaxed the atoms under strain, as here, weren't compared with measurements. In those that were, a learned potential proposed how the atoms shift, which relaxes them less fully, and so gives stiffer values. So this record's method is probably further below measured moduli, on average, than that comparison shows.", "properties": {"density": {"bar": "missed, with an error in a change of 9%, against a bar of 5.5% and 80% for predicting no change", "least_change_taken_as_resolved": "10%"}, "Young's modulus": {"bar": "unchecked", "least_change_taken_as_resolved": "22%"}}}, "atoms_in_the_cell": {"Al": 17, "P": 17, "Ti": 64}, "density_g_per_cm3": 4.298, "youngs_modulus_gpa": 126.19, "mean_coordination": 11.939, "mean_bond_length_angstrom": 2.834, "formation_energy_ev_per_atom": -0.552, "bulk_modulus_gpa": 122.081, "shear_modulus_gpa": 47.521, "failures": [], "structure_from_the_learned_potential": {"cubic_cell_side_angstrom": 11.625, "positions_angstrom": {"Al": [[0.97, 1.547, 10.333], [6.578, 4.485, 7.938], [4.617, 6.446, 8.194], [9.143, 9.888, 1.704], [2.478, 11.301, 2.83], [3.706, 5.24, 0.917], [8.52, 0.948, 10.088], [2.307, 11.474, 0.228], [6.901, 6.261, 9.889], [11.381, 9.213, 9.026], [7.609, 3.71, 10.588], [1.351, 9.334, 11.06], [8.775, 7.136, 2.108], [5.876, 4.622, 3.516], [5.738, 3.675, 1.188], [4.544, 7.053, 3.612], [5.302, 5.55, 5.833]], "P": [[0.723, 11.499, 6.685], [2.197, 3.437, 2.688], [6.242, 11.379, 9.455], [10.256, 4.071, 6.257], [1.82, 4.367, 6.868], [9.302, 7.635, 6.189], [5.575, 8.892, 0.484], [8.125, 1.685, 5.279], [0.549, 6.816, 4.67], [0.836, 8.033, 1.886], [3.753, 1.599, 5.742], [10.477, 3.603, 1.267], [4.325, 9.818, 3.707], [10.897, 0.836, 3.351], [3.638, 9.648, 7.692], [7.244, 11.558, 2.261], [2.683, 3.141, 9.8]], "Ti": [[4.182, 1.84, 3.265], [0.095, 10.447, 1.875], [6.306, 1.418, 0.125], [1.723, 6.723, 11.602], [1.471, 1.624, 4.489], [8.241, 4.406, 2.046], [6.287, 2.108, 8.81], [10.655, 11.103, 11.116], [2.697, 6.449, 5.944], [7.848, 8.204, 11.374], [4.829, 4.244, 10.328], [3.322, 8.688, 1.492], [7.24, 10.639, 11.553], [10.208, 2.872, 10.599], [6.167, 6.482, 1.264], [2.132, 8.657, 3.959], [6.009, 8.943, 8.767], [10.636, 1.506, 5.89], [4.916, 8.536, 5.927], [10.626, 8.209, 0.129], [3.333, 2.333, 0.597], [11.208, 5.784, 2.152], [1.94, 1.879, 7.502], [9.266, 1.258, 1.369], [8.694, 10.035, 9.164], [10.171, 10.017, 6.656], [9.202, 5.121, 8.404], [11.559, 6.303, 7.074], [7.012, 2.18, 3.14], [7.287, 7.03, 4.419], [10.369, 8.505, 4.01], [5.948, 2.575, 5.882], [0.637, 4.31, 4.698], [7.126, 7.02, 7.153], [9.266, 7.622, 8.826], [11.504, 6.286, 9.802], [1.901, 10.938, 8.81], [0.285, 10.628, 4.525], [1.263, 8.87, 6.495], [1.142, 4.124, 0.041], [3.32, 3.876, 4.879], [10.781, 0.644, 8.564], [4.816, 0.147, 7.482], [2.31, 5.404, 9.104], [4.891, 11.186, 1.557], [4.116, 10.027, 10.341], [9.792, 5.811, 4.538], [8.935, 11.217, 4.155], [0.606, 1.796, 1.537], [9.433, 5.67, 11.427], [8.84, 2.57, 7.737], [2.133, 6.042, 2.893], [7.747, 0.164, 7.183], [9.871, 3.028, 3.724], [6.59, 9.112, 2.8], [7.536, 9.425, 6.085], [4.09, 3.531, 7.662], [6.03, 11.546, 4.662], [4.396, 7.204, 10.741], [11.591, 3.616, 8.427], [3.962, 1.108, 9.886], [7.864, 4.309, 5.441], [2.959, 10.927, 5.579], [2.342, 7.974, 8.903]]}}, "structure_relaxed_by_dft": {"cubic_cell_side_angstrom": 11.608, "positions_angstrom": {"Al": [[0.973, 1.493, 10.346], [6.605, 4.466, 7.905], [4.619, 6.428, 8.174], [9.114, 9.848, 1.724], [2.444, 11.301, 2.859], [3.693, 5.182, 0.835], [8.477, 0.972, 10.092], [2.339, 11.447, 0.274], [6.905, 6.184, 9.916], [11.363, 9.187, 9.032], [7.619, 3.636, 10.599], [1.303, 9.347, 11.076], [8.754, 7.144, 2.123], [5.883, 4.66, 3.488], [5.774, 3.687, 1.148], [4.546, 7.075, 3.63], [5.33, 5.557, 5.825]], "P": [[0.705, 11.532, 6.684], [2.19, 3.46, 2.664], [6.218, 11.351, 9.457], [10.263, 4.073, 6.242], [1.803, 4.32, 6.823], [9.293, 7.575, 6.257], [5.577, 8.887, 0.576], [8.134, 1.702, 5.261], [0.56, 6.844, 4.631], [0.88, 8.025, 1.821], [3.767, 1.617, 5.735], [10.479, 3.588, 1.23], [4.325, 9.857, 3.725], [10.849, 0.843, 3.363], [3.602, 9.624, 7.667], [7.262, 11.543, 2.26], [2.668, 3.117, 9.778]], "Ti": [[4.124, 1.835, 3.245], [0.091, 10.424, 1.877], [6.207, 1.392, 0.102], [1.768, 6.736, 11.528], [1.457, 1.658, 4.502], [8.247, 4.409, 2.061], [6.212, 2.104, 8.816], [10.566, 11.049, 11.108], [2.697, 6.409, 5.893], [7.774, 8.154, 11.386], [4.845, 4.2, 10.264], [3.305, 8.741, 1.494], [7.25, 10.599, 11.528], [10.24, 2.843, 10.544], [6.131, 6.457, 1.27], [2.136, 8.683, 3.934], [5.981, 8.945, 8.702], [10.598, 1.504, 5.894], [4.914, 8.558, 5.921], [10.571, 8.158, 0.101], [3.373, 2.305, 0.554], [11.198, 5.775, 2.111], [1.98, 1.855, 7.532], [9.254, 1.256, 1.344], [8.641, 10.075, 9.1], [10.18, 9.975, 6.678], [9.212, 5.092, 8.405], [11.571, 6.242, 7.044], [6.983, 2.2, 3.14], [7.336, 7.027, 4.453], [10.271, 8.488, 4.128], [5.947, 2.611, 5.803], [0.651, 4.351, 4.622], [7.123, 7.011, 7.212], [9.257, 7.627, 8.877], [11.479, 6.265, 9.784], [1.887, 10.901, 8.789], [0.228, 10.592, 4.54], [1.222, 8.81, 6.466], [1.169, 4.114, 0.007], [3.363, 3.9, 4.832], [10.758, 0.653, 8.575], [4.834, 0.122, 7.423], [2.302, 5.405, 9.061], [4.893, 11.191, 1.583], [4.109, 9.938, 10.369], [9.785, 5.796, 4.488], [8.912, 11.172, 4.163], [0.635, 1.768, 1.582], [9.367, 5.703, 11.413], [8.838, 2.564, 7.767], [2.177, 6.067, 2.844], [7.72, 0.197, 7.165], [9.898, 3.067, 3.693], [6.593, 9.13, 2.871], [7.505, 9.447, 6.15], [4.101, 3.559, 7.604], [6.007, 11.541, 4.661], [4.49, 7.194, 10.725], [11.576, 3.583, 8.421], [3.916, 1.054, 9.858], [7.88, 4.338, 5.399], [2.912, 10.944, 5.569], [2.371, 7.98, 8.978]]}}, "run_times": ["tight r²SCAN relaxation in our DFT code, 6 runs (98 to 102 atoms): 16 to 63 s each on 16 vCPUs (AMD EPYC, Intel Xeon).", "r²SCAN relaxations in our DFT code at a strain of each sign, 23 runs (98 to 102 atoms): 37 to 175 s each on 16 vCPUs (AMD EPYC, Intel Xeon)."]}